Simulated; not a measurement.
{"series": "infrared bands: on α-cristobalite SiO₂(101) with 4.9 single silanols per nm²: MMe₃ binds at O–H and loses Me as CH₄", "what_changes": "the central atom M", "about": "These values are gathered from the members' own records, and the series may have further members that aren't given here. A pair of members is compared in the methods that have both. The methods disagree on it if two put it in opposite orders, each by more than any stated margin, and it's otherwise too close to tell if one is within that margin. Signs are counted likewise. A percentage is null where the mean size is within the margin. Agreement between methods doesn't show that they're right.", "quantities": [{"quantity": "the harmonic wavenumber of the mean C–H stretch of CH₃ on M, after the step, in cm⁻¹", "methods_and_checks": ["Plane-wave PAW DFT on slabs in VASP 6.6.1, with each method's force constants at its own minimum, for the atoms around the named group alone. In the quantity's name, M stands for an added group's central atom, A for one of the face's own atoms other than C, N, O or a chalcogen, and Hal for a halogen. A mean is over r²SCAN+rVV10's modes of that motion, by our code's assignment, whatever their phase or intensity, so neither it nor a highest mode need be where a member's band peaks. The other methods' modes are matched to those. Anharmonicity, which these values lack, lowers a stretch of H by about 4%, or more if it's hydrogen-bonded. Against 27 measured bands of groups on oxides and nitrides, mostly as powders or films, r²SCAN+rVV10's wavenumbers (with anharmonicity for stretches of H, and otherwise harmonic) are a median 1.5% off, or 27 cm⁻¹, with 11 too high. 25 are within 6%, and the worst is 9% off. Of 24 differences of 20 cm⁻¹ or more between like bands, 19 have the right sign, and their median error is 60%. 2 more measured bands couldn't be matched with a calculated one. 1 hadn't finished, and couldn't turn the verdict. That missed our marks, which were a median of 2.5%, nine in ten within 6%, four signs in five, and differences to 50%."], "members": [{"member": "Ga", "note": "Here it's the mean C–H stretch of CH₃ on Ga.", "r²SCAN+rVV10": 3085.0, "rev-vdW-DF2": 3007.0, "PBEsol": 3023.0}, {"member": "In", "note": "Here it's the mean C–H stretch of CH₃ on In.", "r²SCAN+rVV10": 3098.0, "rev-vdW-DF2": 3025.0, "PBEsol": 3041.0}], "agreement": {"margin": 10.0, "all methods": {"on_each_member's_sign": {"agree": 2, "disagree": 0}, "on_each_pair's_order": {"agree": 1, "disagree": 0}}, "rev-vdW-DF2 against r²SCAN+rVV10": {"on_each_member's_sign": {"agree": 2, "disagree": 0}, "on_each_pair's_order": {"agree": 1, "disagree": 0}, "mean_difference": -75.5, "mean_absolute_difference_as_percent_of_the_mean_size": 2.4, "mean_absolute_difference_in_changes_between_members_as_percent_of_their_mean_size": 38.5}, "PBEsol against r²SCAN+rVV10": {"on_each_member's_sign": {"agree": 2, "disagree": 0}, "on_each_pair's_order": {"agree": 1, "disagree": 0}, "mean_difference": -59.5, "mean_absolute_difference_as_percent_of_the_mean_size": 1.9, "mean_absolute_difference_in_changes_between_members_as_percent_of_their_mean_size": 38.5}}}, {"quantity": "the harmonic wavenumber of the highest heavy-atom stretch of CH₃ on M, after the step, in cm⁻¹", "methods_and_checks": ["Plane-wave PAW DFT on slabs in VASP 6.6.1, with each method's force constants at its own minimum, for the atoms around the named group alone. In the quantity's name, M stands for an added group's central atom, A for one of the face's own atoms other than C, N, O or a chalcogen, and Hal for a halogen. A mean is over r²SCAN+rVV10's modes of that motion, by our code's assignment, whatever their phase or intensity, so neither it nor a highest mode need be where a member's band peaks. The other methods' modes are matched to those. Anharmonicity, which these values lack, lowers a stretch of H by about 4%, or more if it's hydrogen-bonded. Against 27 measured bands of groups on oxides and nitrides, mostly as powders or films, r²SCAN+rVV10's wavenumbers (with anharmonicity for stretches of H, and otherwise harmonic) are a median 1.5% off, or 27 cm⁻¹, with 11 too high. 25 are within 6%, and the worst is 9% off. Of 24 differences of 20 cm⁻¹ or more between like bands, 19 have the right sign, and their median error is 60%. 2 more measured bands couldn't be matched with a calculated one. 1 hadn't finished, and couldn't turn the verdict. That missed our marks, which were a median of 2.5%, nine in ten within 6%, four signs in five, and differences to 50%."], "members": [{"member": "Ga", "note": "Here it's the highest heavy-atom stretch of CH₃ on Ga.", "r²SCAN+rVV10": 614.0, "rev-vdW-DF2": 599.0}, {"member": "In", "note": "Here it's the highest heavy-atom stretch of CH₃ on In.", "r²SCAN+rVV10": 535.0, "rev-vdW-DF2": 519.0, "PBEsol": 535.0}], "agreement": {"margin": 10.0, "all methods": {"on_each_member's_sign": {"agree": 2, "disagree": 0}, "on_each_pair's_order": {"agree": 1, "disagree": 0}}, "rev-vdW-DF2 against r²SCAN+rVV10": {"on_each_member's_sign": {"agree": 2, "disagree": 0}, "on_each_pair's_order": {"agree": 1, "disagree": 0}, "mean_difference": -15.5, "mean_absolute_difference_as_percent_of_the_mean_size": 2.7, "mean_absolute_difference_in_changes_between_members_as_percent_of_their_mean_size": 1.3}}}, {"quantity": "the harmonic wavenumber of the mean umbrella of CH₃ on M, after the step, in cm⁻¹", "methods_and_checks": ["Plane-wave PAW DFT on slabs in VASP 6.6.1, with each method's force constants at its own minimum, for the atoms around the named group alone. In the quantity's name, M stands for an added group's central atom, A for one of the face's own atoms other than C, N, O or a chalcogen, and Hal for a halogen. A mean is over r²SCAN+rVV10's modes of that motion, by our code's assignment, whatever their phase or intensity, so neither it nor a highest mode need be where a member's band peaks. The other methods' modes are matched to those. Anharmonicity, which these values lack, lowers a stretch of H by about 4%, or more if it's hydrogen-bonded. Against 27 measured bands of groups on oxides and nitrides, mostly as powders or films, r²SCAN+rVV10's wavenumbers (with anharmonicity for stretches of H, and otherwise harmonic) are a median 1.5% off, or 27 cm⁻¹, with 11 too high. 25 are within 6%, and the worst is 9% off. Of 24 differences of 20 cm⁻¹ or more between like bands, 19 have the right sign, and their median error is 60%. 2 more measured bands couldn't be matched with a calculated one. 1 hadn't finished, and couldn't turn the verdict. That missed our marks, which were a median of 2.5%, nine in ten within 6%, four signs in five, and differences to 50%."], "members": [{"member": "Ga", "note": "Here it's the mean umbrella of CH₃ on Ga.", "r²SCAN+rVV10": 1229.0, "rev-vdW-DF2": 1198.0, "PBEsol": 1177.0}, {"member": "In", "note": "Here it's the mean umbrella of CH₃ on In.", "r²SCAN+rVV10": 1189.0, "rev-vdW-DF2": 1158.0, "PBEsol": 1141.0}], "agreement": {"margin": 10.0, "all methods": {"on_each_member's_sign": {"agree": 2, "disagree": 0}, "on_each_pair's_order": {"agree": 1, "disagree": 0}}, "rev-vdW-DF2 against r²SCAN+rVV10": {"on_each_member's_sign": {"agree": 2, "disagree": 0}, "on_each_pair's_order": {"agree": 1, "disagree": 0}, "mean_difference": -31.0, "mean_absolute_difference_as_percent_of_the_mean_size": 2.6, "mean_absolute_difference_in_changes_between_members_as_percent_of_their_mean_size": 0.0}, "PBEsol against r²SCAN+rVV10": {"on_each_member's_sign": {"agree": 2, "disagree": 0}, "on_each_pair's_order": {"agree": 1, "disagree": 0}, "mean_difference": -50.0, "mean_absolute_difference_as_percent_of_the_mean_size": 4.1, "mean_absolute_difference_in_changes_between_members_as_percent_of_their_mean_size": 10.0}}}, {"quantity": "the harmonic wavenumber of the highest heavy-atom stretch of O on A and M, after the step, in cm⁻¹", "methods_and_checks": ["Plane-wave PAW DFT on slabs in VASP 6.6.1, with each method's force constants at its own minimum, for the atoms around the named group alone. In the quantity's name, M stands for an added group's central atom, A for one of the face's own atoms other than C, N, O or a chalcogen, and Hal for a halogen. A mean is over r²SCAN+rVV10's modes of that motion, by our code's assignment, whatever their phase or intensity, so neither it nor a highest mode need be where a member's band peaks. The other methods' modes are matched to those. Anharmonicity, which these values lack, lowers a stretch of H by about 4%, or more if it's hydrogen-bonded. Against 27 measured bands of groups on oxides and nitrides, mostly as powders or films, r²SCAN+rVV10's wavenumbers (with anharmonicity for stretches of H, and otherwise harmonic) are a median 1.5% off, or 27 cm⁻¹, with 11 too high. 25 are within 6%, and the worst is 9% off. Of 24 differences of 20 cm⁻¹ or more between like bands, 19 have the right sign, and their median error is 60%. 2 more measured bands couldn't be matched with a calculated one. 1 hadn't finished, and couldn't turn the verdict. That missed our marks, which were a median of 2.5%, nine in ten within 6%, four signs in five, and differences to 50%."], "members": [{"member": "Ga", "note": "Here it's the highest heavy-atom stretch of O on Ga and Si.", "r²SCAN+rVV10": 1026.0, "rev-vdW-DF2": 977.0, "PBEsol": 986.0}, {"member": "In", "note": "Here it's the highest heavy-atom stretch of O on In and Si.", "r²SCAN+rVV10": 1016.0, "rev-vdW-DF2": 976.0, "PBEsol": 980.0}], "agreement": {"margin": 10.0, "all methods": {"on_each_member's_sign": {"agree": 2, "disagree": 0}, "on_each_pair's_order": {"agree": 0, "disagree": 0, "too_close_to_tell": 1}}, "rev-vdW-DF2 against r²SCAN+rVV10": {"on_each_member's_sign": {"agree": 2, "disagree": 0}, "on_each_pair's_order": {"agree": 0, "disagree": 0, "too_close_to_tell": 1}, "mean_difference": -44.5, "mean_absolute_difference_as_percent_of_the_mean_size": 4.4, "mean_absolute_difference_in_changes_between_members_as_percent_of_their_mean_size": null}, "PBEsol against r²SCAN+rVV10": {"on_each_member's_sign": {"agree": 2, "disagree": 0}, "on_each_pair's_order": {"agree": 0, "disagree": 0, "too_close_to_tell": 1}, "mean_difference": -38.0, "mean_absolute_difference_as_percent_of_the_mean_size": 3.7, "mean_absolute_difference_in_changes_between_members_as_percent_of_their_mean_size": null}}}, {"quantity": "the harmonic wavenumber of the highest heavy-atom stretch of OH on A and M, after the step, in cm⁻¹", "methods_and_checks": ["Plane-wave PAW DFT on slabs in VASP 6.6.1, with each method's force constants at its own minimum, for the atoms around the named group alone. In the quantity's name, M stands for an added group's central atom, A for one of the face's own atoms other than C, N, O or a chalcogen, and Hal for a halogen. A mean is over r²SCAN+rVV10's modes of that motion, by our code's assignment, whatever their phase or intensity, so neither it nor a highest mode need be where a member's band peaks. The other methods' modes are matched to those. Anharmonicity, which these values lack, lowers a stretch of H by about 4%, or more if it's hydrogen-bonded. Against 27 measured bands of groups on oxides and nitrides, mostly as powders or films, r²SCAN+rVV10's wavenumbers (with anharmonicity for stretches of H, and otherwise harmonic) are a median 1.5% off, or 27 cm⁻¹, with 11 too high. 25 are within 6%, and the worst is 9% off. Of 24 differences of 20 cm⁻¹ or more between like bands, 19 have the right sign, and their median error is 60%. 2 more measured bands couldn't be matched with a calculated one. 1 hadn't finished, and couldn't turn the verdict. That missed our marks, which were a median of 2.5%, nine in ten within 6%, four signs in five, and differences to 50%."], "members": [{"member": "Ga", "note": "Here it's the highest heavy-atom stretch of OH on Ga and Si.", "r²SCAN+rVV10": 861.0, "rev-vdW-DF2": 833.0, "PBEsol": 844.0}, {"member": "In", "note": "Here it's the highest heavy-atom stretch of OH on In and Si.", "r²SCAN+rVV10": 862.0, "rev-vdW-DF2": 832.0, "PBEsol": 844.0}], "agreement": {"margin": 10.0, "all methods": {"on_each_member's_sign": {"agree": 2, "disagree": 0}, "on_each_pair's_order": {"agree": 0, "disagree": 0, "too_close_to_tell": 1}}, "rev-vdW-DF2 against r²SCAN+rVV10": {"on_each_member's_sign": {"agree": 2, "disagree": 0}, "on_each_pair's_order": {"agree": 0, "disagree": 0, "too_close_to_tell": 1}, "mean_difference": -29.0, "mean_absolute_difference_as_percent_of_the_mean_size": 3.4, "mean_absolute_difference_in_changes_between_members_as_percent_of_their_mean_size": null}, "PBEsol against r²SCAN+rVV10": {"on_each_member's_sign": {"agree": 2, "disagree": 0}, "on_each_pair's_order": {"agree": 0, "disagree": 0, "too_close_to_tell": 1}, "mean_difference": -17.5, "mean_absolute_difference_as_percent_of_the_mean_size": 2.0, "mean_absolute_difference_in_changes_between_members_as_percent_of_their_mean_size": null}}}, {"quantity": "the harmonic wavenumber of the highest heavy-atom stretch of OH on A, after the step, in cm⁻¹", "methods_and_checks": ["Plane-wave PAW DFT on slabs in VASP 6.6.1, with each method's force constants at its own minimum, for the atoms around the named group alone. In the quantity's name, M stands for an added group's central atom, A for one of the face's own atoms other than C, N, O or a chalcogen, and Hal for a halogen. A mean is over r²SCAN+rVV10's modes of that motion, by our code's assignment, whatever their phase or intensity, so neither it nor a highest mode need be where a member's band peaks. The other methods' modes are matched to those. Anharmonicity, which these values lack, lowers a stretch of H by about 4%, or more if it's hydrogen-bonded. Against 27 measured bands of groups on oxides and nitrides, mostly as powders or films, r²SCAN+rVV10's wavenumbers (with anharmonicity for stretches of H, and otherwise harmonic) are a median 1.5% off, or 27 cm⁻¹, with 11 too high. 25 are within 6%, and the worst is 9% off. Of 24 differences of 20 cm⁻¹ or more between like bands, 19 have the right sign, and their median error is 60%. 2 more measured bands couldn't be matched with a calculated one. 1 hadn't finished, and couldn't turn the verdict. That missed our marks, which were a median of 2.5%, nine in ten within 6%, four signs in five, and differences to 50%."], "members": [{"member": "Ga", "note": "Here it's the highest heavy-atom stretch of OH on Si.", "r²SCAN+rVV10": 921.0, "rev-vdW-DF2": 890.0, "PBEsol": 901.0}, {"member": "In", "note": "Here it's the highest heavy-atom stretch of OH on Si.", "r²SCAN+rVV10": 926.0, "rev-vdW-DF2": 894.0, "PBEsol": 906.0}], "agreement": {"margin": 10.0, "all methods": {"on_each_member's_sign": {"agree": 2, "disagree": 0}, "on_each_pair's_order": {"agree": 0, "disagree": 0, "too_close_to_tell": 1}}, "rev-vdW-DF2 against r²SCAN+rVV10": {"on_each_member's_sign": {"agree": 2, "disagree": 0}, "on_each_pair's_order": {"agree": 0, "disagree": 0, "too_close_to_tell": 1}, "mean_difference": -31.5, "mean_absolute_difference_as_percent_of_the_mean_size": 3.4, "mean_absolute_difference_in_changes_between_members_as_percent_of_their_mean_size": null}, "PBEsol against r²SCAN+rVV10": {"on_each_member's_sign": {"agree": 2, "disagree": 0}, "on_each_pair's_order": {"agree": 0, "disagree": 0, "too_close_to_tell": 1}, "mean_difference": -20.0, "mean_absolute_difference_as_percent_of_the_mean_size": 2.2, "mean_absolute_difference_in_changes_between_members_as_percent_of_their_mean_size": null}}}]}